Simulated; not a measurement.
{"formula": "Mn2CrSbO6", "space_group": "P2_1/c", "property": "relaxed structure and formation energy", "method": {"name": "r²SCAN+U (U = 1.7 eV on Mn and 1 eV on Cr)", "program": "dft", "known_error": "On oxides and halides with a U in our tests, it missed measured formation enthalpies by 0.03 eV per atom and volumes by 1% on average. Its competing phases and elements may have used any of our builds. Put on one zero, their energies agreed within 0.13 meV per atom in nine of ten, but about one magnetic run in fifty ended in another state."}, "notes": ["A learned potential took the relaxation's first steps, and DFT finished it. No distortion of lower symmetry was looked for, except any that an order of spins or orbitals brings, so the crystal may be unstable against one.", "The values with spin–orbit coupling rest on a further run, with no atom moved and the spins started along c. All the others leave it out.", "The hull is built from a list of measured and predicted phases of these elements, in the same method. Most of those were relaxed by a learned potential and then loosely by DFT, which in a few left the potential's cell as it was.", "The energies of the metals with a U, and of O₂, F₂ and Cl₂, each have a shift that is fitted to measured formation enthalpies.", "A label such as O1 counts that element's sites, in the structure's order.", "The formation energy is relative to Mn's fitted energy, Cr's fitted energy, rhombohedral Sb and O₂'s fitted energy.", "Our list of phases has no other structure of this formula, so none was compared.", "Its gap is called direct or indirect in the zone of the magnetic cell, which is twice as large as the crystal's primitive cell and folds its bands.", "In our tests on oxides, the gap in r²SCAN with a U missed measured ones by 0.5 eV on average, and was about as often too wide as too narrow.", "r²SCAN+U can choose the wrong magnetic order, or give one to a crystal that really has none."], "structure": {"cell": {"a": 5.225, "b": 5.375, "c": 9.17, "beta": 124.25}, "sites": [["Mn", "4e", 0.2334, 0.0517, 0.7471], ["Cr", "2a", 0, 0, 0], ["Sb", "2d", 0.5, 0, 0.5], ["O", "4e", 0.1291, 0.1915, 0.4395], ["O", "4e", 0.2472, 0.694, 0.4344], ["O", "4e", 0.3714, 0.0543, 0.2512]], "relaxed_in": "r²SCAN+U (U = 1.7 eV on Mn and 1 eV on Cr)", "before_relaxation": {"source": "a measured one from the Crystallography Open Database", "space_group": "P2_1/c", "cell": {"a": 5.218, "b": 5.371, "c": 9.181, "beta": 124.27}, "sites": [["Mn", "4e", 0.2313, 0.0471, 0.7463], ["Cr", "2a", 0, 0, 0], ["Sb", "2d", 0.5, 0, 0.5], ["O", "4e", 0.127, 0.1928, 0.4386], ["O", "4e", 0.2503, 0.6927, 0.436], ["O", "4e", 0.3752, 0.0546, 0.254]]}}, "values": {"formation_energy_eV_per_atom": -2.0, "energy_above_hull_meV_per_atom": 31, "band_gap_eV": 2.4, "gap_is_direct": false, "least_direct_gap_eV": 2.57, "density_g_per_cm3": 5.92, "volume_Å3_per_atom": 10.64, "magnetic_order": "antiferromagnetic", "kind_of_order_is_decided_in_this_method": true, "net_moment_μB_per_formula_unit": 0.0, "formation_energy_with_spin_orbit_eV_per_atom": -1.996, "band_gap_with_spin_orbit_eV": 2.4, "dimensions_of_bonding": 3, "is_polar": false, "nearest_neighbours_Å": {"Cr–O": 1.98, "Sb–O": 1.98, "Mn–O": 2.13}, "neighbours": {"Mn": "8 O (4 at 2.13 to 2.23 and 4 at 2.50 to 2.75 Å) [1 more O at 3.22 Å]", "Cr": "6 O (2 at 1.98, 2 at 2.00 and 2 at 2.03 Å) [CrO₆ octahedron, angles 86 to 94°]", "Sb": "6 O (4 at 1.98 and 2 at 2.00 Å) [SbO₆ octahedron]", "O1": "1 Sb at 1.98 Å, 1 Cr at 1.98 Å and 3 Mn (1 at 2.14, 1 at 2.53 and 1 at 2.66 Å)", "O2": "1 Sb at 1.98 Å, 1 Cr at 2.00 Å and 3 Mn (1 at 2.14, 1 at 2.50 and 1 at 2.75 Å)", "O3": "1 Sb at 2.00 Å, 1 Cr at 2.03 Å and 2 Mn at 2.13 and 2.23 Å"}, "shortest_distances_of_other_pairs_Å": {"Mn–Cr": 3.05, "Mn–Sb": 3.08, "Mn–Mn": 3.65, "Cr–Sb": 3.75}, "lowest_mixture_of_other_formulas": [{"formula": "MnCr2O4", "space_group": "Fd-3m", "share_of_atoms": 0.35, "formation_energy_eV_per_atom": -2.337, "structure_is_from": "the Materials Project"}, {"formula": "MnSb2O6", "space_group": "P321", "share_of_atoms": 0.3, "formation_energy_eV_per_atom": -1.791, "structure_is_from": "the Materials Project"}, {"formula": "Mn3O4", "space_group": "I4_1/amd", "share_of_atoms": 0.233, "formation_energy_eV_per_atom": -2.061}, {"formula": "MnSb2O4", "space_group": "P4_2/mbc", "share_of_atoms": 0.117, "formation_energy_eV_per_atom": -1.671, "structure_is_from": "the Materials Project"}], "energy_above_that_mixture_meV_per_atom": 31}, "measured": ["Measured at 300 K: a = 5.218 Å, b = 5.371 Å, c = 9.181 Å and β = 124.27° (Dalton Transactions, 2015; COD 7033685). The relaxed volume is 0.1% larger. In the measured cell, the relaxed fractional coordinates put every atom within 0.03 Å of its measured place.", "Measured: volume 10.63 Å³/atom (300 K, diffraction)."], "notes_on_the_results": {"notes": ["Through its 8 O, Mn shares faces with 1 Cr and 1 Sb, edges with 4 Mn, 2 Cr and 2 Sb, and corners with 6 Mn, 1 Cr and 1 Sb. Through its 6 O, Cr shares faces with 2 Mn, edges with 4 Mn, and corners with 2 Mn and 6 Sb. Through its 6 O, Sb shares faces with 2 Mn, edges with 4 Mn, and corners with 2 Mn and 6 Cr.", "The relaxed crystal is itself among the listed phases, and the Materials Project or the COD lists a sample in its space group.", "Occupations of the d shells' natural orbitals, out of 1 for each spin, with U = 1 eV on Cr and 1.7 eV on Mn: Mn, majority 1.00 × 2, 0.99 × 3 and minority 0.08, 0.07, 0.04, 0.03 × 2; Cr, majority 0.98 × 3, 0.30, 0.29 and minority 0.23, 0.22, 0.10, 0.09 × 2."]}, "run_times": {"relaxation_and_ground_state": ["r²SCAN+U single point, 7 runs (20 atoms, spin-polarised): from 17 s to 28 s (both of those: 48 k-points, light settings) on 4 vCPUs (AMD EPYC), summing to 2.4 min.", "r²SCAN+U single point, 19 runs (spin-polarised): from 6 s (20 atoms, 48 k-points, light settings) to 35 s (40 atoms, 96 k-points) on 16 vCPUs (AMD EPYC), summing to 4.0 min.", "r²SCAN+U relaxation, 3 runs (spin-polarised, 5 steps): from 11 s (20 atoms, 48 k-points) to 57 s (20 atoms, 192 k-points) on 16 vCPUs (AMD EPYC), summing to 2.1 min.", "r²SCAN+U single point with band energies, 4 runs (40 atoms, spin-polarised): from 22 s (18 k-points, bands at 12 k-points) to 74 s (96 k-points, bands at 35 k-points) on 16 vCPUs (AMD EPYC), summing to 3.3 min.", "r²SCAN+U+SOC single point with band energies (40 atoms, 18 k-points, bands at 12 k-points): 5.3 min on 16 vCPUs (AMD EPYC).", "Together these used 4.1 vCPU-hours."]}}